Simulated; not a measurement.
{"formula": "BiOs2O6", "space_group": "C2/c", "property": "orbital make-up of the electronic states", "method": {"name": "r²SCAN, with Löwdin's projections of the states", "program": "our DFT code", "known_error": "In our tests on 61 crystals, our DFT code and VASP agreed within 0.05 eV on a centre and 1 point on a share nine times in ten, but another choice of orbitals often changes a share by 10 to 60% of itself, and typically moves a centre by 0.1 eV, or by 0.3 for an early metal's d and 0.7 for a metal's p."}, "notes": ["Our DFT code projects the states on free atoms' orbitals, made orthogonal by Löwdin's method, and our own script averages over energy, so counts and shares are approximate.", "A shell's centre is the mean energy of the middle 80% of its filled states, over all its element's atoms, and its marks are the means around their 10% and 90% points. Its count includes its share of the bonds, so a formally empty shell has one too.", "What a shell has below the lowest energy that is counted, as in the 2s bands of N, O and F, is left out, so its count can be short.", "Energies are from the Fermi level, and states are counted down to −12 eV, or −17 for Bi 6s. A shell may have gaps between its marks, so its centre is a mean and needn't be a level. Weight in a distant band can pull a mark far out, and the centre too.", "Densities of states are of both spins, and are converged to about 5%, except beside narrow peaks and in dips. Those at the Fermi level are averaged over about 0.1 eV, so beside a steep edge they take in its tail.", "The rest of the states lies in shells that aren't named, such as most elements' outer s, or in no orbital, as between the atoms. Most metals' empty p shells aren't projected on, so their neighbours' counts and shares take in part of that weight.", "These states are calculated without spin–orbit coupling, which would split Bi 6p and Os 5d.", "The remaining notes are on the crystal's structure and ground state.", "Without a U, r²SCAN can turn an insulating oxide or halide with moments into a metal.", "The magnetic orders were compared without spin–orbit coupling, which is strong on Os, and can change which is lowest.", "r²SCAN can give a metal moments that are too large, or that the real one lacks, and can choose the wrong order."], "caution": "The crystal's structure or ground state is in some doubt; see the notes after the results.", "values": {"filled_shells": {"Bi 6s": {"electrons_per_atom": 1.7, "centre_eV": -9.72, "lower_mark_eV": -11.8, "upper_mark_eV": -3.4}, "Bi 6p": {"electrons_per_atom": 1.3, "centre_eV": -5.14, "lower_mark_eV": -7.8, "upper_mark_eV": -1.7}, "Os 5d": {"electrons_per_atom": 5.5, "centre_eV": -4.69, "lower_mark_eV": -8.7, "upper_mark_eV": -0.6}, "O 2p": {"electrons_per_atom": 4.9, "centre_eV": -5.14, "lower_mark_eV": -8.5, "upper_mark_eV": -2.4}}, "states_at_the_fermi_level_per_eV_per_atom": 0.31, "mean_states_per_eV_per_atom_in_ranges_from_the_fermi_level": {"−1.5 to 0 eV": 0.3, "−0.3 to 0 eV": 0.31, "0 to 0.3 eV": 0.32, "0 to 1.5 eV": 0.37}, "shares_at_the_fermi_level_percent": {"Os 5d": 62, "O 2p": 33, "Bi 6p": 3, "the rest": 2}, "states_at_the_fermi_level_per_eV_per_atom_of_its_element": {"Bi 6s": 0.009, "Bi 6p": 0.086, "Os 5d": 0.87, "O 2p": 0.15}}, "structure": {"cell": {"a": 16.061, "b": 4.876, "c": 5.489, "beta": 92.35}, "sites": [["Bi", "4e", 0, 0.2342, 0.25], ["Os", "8f", 0.1796, 0.2648, 0.8844], ["O", "8f", 0.0697, 0.0987, 0.9144], ["O", "8f", 0.1351, 0.4657, 0.6058], ["O", "8f", 0.2159, 0.0273, 0.168]], "relaxed_in": "r²SCAN", "starting_structure": "a calculated one from the Open Quantum Materials Database"}, "ground_state": {"method": "r²SCAN", "program": "our DFT code", "energy_above_hull_meV_per_atom": 0, "magnetic_order": "antiferromagnetic", "kind_of_order_is_decided_in_this_method": false}, "notes_on_the_results": {"notes": ["Within 1.5 eV of the Fermi level the density of states, per eV and atom and averaged over about 0.1 eV, is highest (0.60) at +1.00 eV. It stays above half of that from +0.83 to +1.38 eV. Within 1.5 eV of the Fermi level it is lowest (0.056) at the upper end of that range.", "The remaining notes are on the crystal's structure and ground state.", "The magnetic order is undecided, since the lowest states are too close to rank with confidence.", "Spin–orbit coupling takes the ground state's density of states at the Fermi level from 0.31 to 0.43 per eV per atom.", "Spin–orbit coupling takes the ground state's largest spin moment from 0.32 to 0.04 μB."]}, "run_times": {"this_property": ["Our DFT code, r²SCAN single point with density of states (18 atoms, 448 k-points, 2,352-point k-mesh for the density of states, spin-polarised): 9.3 min on 16 vCPUs (Intel Xeon)."]}}